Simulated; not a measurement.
{"formula": "AgAl2O2(PO4)", "space_group": "C2/c", "property": "phonon spectrum", "method": {"name": "harmonic phonons by finite displacements in r²SCAN", "program": "Our DFT code for the forces and phonopy 4.13 for the interpolation, with our own scripts for the force constants and sums", "known_error": "In our tests of r²SCAN, 11 of 136 crystals with a measured structure had an imaginary mode, and in 7 crystals whose lowest mode was at 20i to 73i cm⁻¹, VASP's lay within 9 cm⁻¹ of it."}, "notes": ["The force constants are from frozen waves at 6 distinct wavevectors, on a superlattice that is at least 11 Å across.", "The LO–TO splitting is from Born charges and ε∞ found by perturbation theory in our DFT code with r²SCAN.", "The optical frequencies at Γ are without the shift of the longitudinal modes.", "The zone's boundary is listed only where a wave doubles the cell.", "The dispersion's lines are in the reciprocal axes of the conventional cell, and run from Γ up to the wave that doubles the primitive cell. A point with * is interpolated, which is least sure for the lowest branches, and can make a real mode imaginary. At ζ = 0 the longitudinal modes have their shift for that direction. A mode with * that lies below the lowest calculated one may be the interpolation's own error.", "A negative frequency is an imaginary one.", "Wavevectors q are in the reciprocal axes of the conventional cell. After ≡ comes the shortest equivalent one.", "The remaining notes are on the crystal's structure and ground state.", "r²SCAN puts Cu's and Ag's filled d levels too high, so such a compound's gap is typically 0.8 to 1.5 eV too narrow, and can close."], "caution": "Some of these results are doubtful; see the notes after them.", "values": {"has_imaginary_modes": true, "most_imaginary_frequency_cm-1": -22, "most_imaginary_at": "Γ", "highest_frequency_cm-1": 1199, "optical_frequencies_at_gamma_cm-1": [-22, -20, 74, 78, 103, 114, 121, 147, 155, 174, 193, 241, 252, 257, 264, 270, 289, 305, 321, 335, 340, 345, 362, 363, 371, 391, 414, 434, 441, 447, 450, 470, 472, 493, 510, 524, 539, 549, 591, 602, 615, 640, 641, 653, 658, 781, 800, 817, 839, 1022, 1027, 1032, 1034, 1087, 1108, 1130, 1133], "highest_longitudinal_frequency_at_gamma_cm-1": 1199, "frequencies_at_zone_boundary_cm-1": {"q = (1, 0, 0) ≡ (0, 1, 0)": [-20, -18, 68, 69, 79, 80, 86, 127, 135, 138, 161, 163, 166, 189, 207, 210, 239, 239, 253, 289, 298, 313, 337, 340, 360, 375, 379, 396, 401, 406, 433, 439, 453, 461, 469, 479, 494, 514, 539, 565, 565, 580, 603, 618, 640, 643, 646, 665, 781, 800, 839, 861, 1015, 1034, 1036, 1037, 1076, 1132, 1135, 1176], "q = (1/2, 1/2, 1/2)": [-17, -14, 64, 70, 100, 106, 118, 120, 135, 146, 146, 180, 184, 198, 209, 210, 227, 233, 270, 274, 297, 300, 320, 350, 358, 380, 389, 391, 409, 418, 425, 433, 433, 452, 459, 475, 514, 518, 530, 543, 556, 573, 583, 594, 622, 639, 686, 690, 824, 825, 829, 844, 1020, 1030, 1034, 1036, 1078, 1115, 1150, 1176], "q = (1/2, 1/2, 0)": [-15, 27, 65, 70, 73, 82, 89, 117, 133, 134, 157, 177, 180, 190, 206, 221, 226, 232, 273, 280, 290, 325, 339, 341, 353, 369, 374, 392, 404, 414, 427, 443, 453, 465, 466, 473, 497, 516, 537, 553, 588, 594, 617, 622, 636, 647, 648, 666, 781, 807, 832, 839, 1026, 1026, 1042, 1044, 1102, 1128, 1135, 1143], "q = (0, 0, 1/2)": [-1, -1, 69, 69, 112, 112, 130, 130, 138, 138, 161, 161, 180, 180, 212, 212, 238, 238, 273, 273, 319, 319, 328, 328, 363, 363, 380, 380, 399, 399, 427, 427, 437, 437, 479, 479, 510, 510, 530, 530, 582, 582, 597, 597, 633, 633, 674, 674, 825, 825, 840, 840, 1025, 1025, 1034, 1034, 1097, 1097, 1167, 1167], "q = (1, 0, 1/2)": [14, 14, 70, 70, 88, 88, 101, 101, 118, 118, 152, 152, 198, 198, 215, 215, 244, 244, 274, 274, 306, 306, 332, 332, 378, 378, 403, 403, 410, 410, 423, 423, 443, 443, 454, 454, 515, 515, 538, 538, 569, 569, 573, 573, 630, 630, 700, 700, 823, 823, 830, 830, 1033, 1033, 1040, 1040, 1097, 1097, 1154, 1154]}, "dispersion_cm-1": {"(ζ, 0, 0)": {"ζ = 0": [-22, 0, 0, 0, 46, 74, 78, 103, 115, 121, 148, 155, 174, 193, 241, 252, 257, 264, 272, 289, 305, 322, 335, 340, 361, 363, 367, 371, 391, 414, 434, 441, 447, 470, 472, 492, 493, 524, 535, 549, 591, 602, 615, 640, 641, 646, 653, 658, 781, 800, 817, 839, 1027, 1032, 1034, 1085, 1087, 1108, 1133, 1137], "ζ = 1/2*": [-16, 29, 62, 70, 76, 78, 104, 119, 121, 150, 152, 165, 179, 189, 203, 217, 225, 256, 258, 276, 306, 315, 336, 339, 355, 371, 380, 387, 394, 415, 437, 440, 456, 459, 475, 485, 501, 513, 536, 549, 580, 606, 606, 633, 640, 644, 647, 665, 781, 803, 829, 839, 1022, 1029, 1040, 1056, 1094, 1126, 1131, 1145], "ζ = 1": [-20, -18, 68, 69, 79, 80, 86, 127, 135, 138, 161, 163, 166, 189, 207, 210, 239, 239, 253, 289, 298, 313, 337, 340, 360, 375, 379, 396, 401, 406, 433, 439, 453, 461, 469, 479, 494, 514, 539, 565, 565, 580, 603, 618, 640, 643, 646, 665, 781, 800, 839, 861, 1015, 1034, 1036, 1037, 1076, 1132, 1135, 1176]}, "(0, ζ, 0)": {"ζ = 0": [-22, -20, 0, 0, 0, 74, 78, 113, 114, 121, 147, 155, 174, 193, 244, 252, 257, 264, 270, 289, 310, 321, 335, 340, 345, 362, 363, 380, 391, 414, 434, 441, 448, 450, 470, 472, 509, 524, 539, 549, 556, 591, 602, 615, 641, 647, 653, 658, 781, 800, 839, 868, 1022, 1027, 1033, 1034, 1087, 1130, 1133, 1181], "ζ = 1/4*": [-22, -17, 21, 34, 42, 77, 79, 111, 114, 119, 148, 152, 177, 196, 235, 250, 252, 259, 266, 289, 311, 313, 337, 343, 351, 358, 367, 384, 396, 419, 430, 437, 442, 450, 470, 475, 510, 524, 540, 551, 558, 589, 601, 619, 638, 648, 649, 662, 781, 800, 839, 867, 1020, 1030, 1033, 1035, 1085, 1130, 1133, 1180], "ζ = 1/2*": [-21, -17, 40, 62, 70, 82, 89, 109, 116, 117, 149, 153, 181, 201, 217, 242, 243, 248, 258, 288, 310, 310, 339, 340, 356, 366, 371, 390, 410, 420, 425, 430, 438, 453, 469, 478, 508, 522, 541, 556, 562, 583, 602, 626, 631, 645, 648, 664, 781, 800, 839, 864, 1017, 1033, 1034, 1036, 1082, 1131, 1134, 1178], "ζ = 1": [-20, -18, 68, 69, 79, 80, 86, 127, 135, 138, 161, 163, 166, 189, 207, 210, 239, 239, 253, 289, 298, 313, 337, 340, 360, 375, 379, 396, 401, 406, 433, 439, 453, 461, 469, 479, 494, 514, 539, 565, 565, 580, 603, 618, 640, 643, 646, 665, 781, 800, 839, 861, 1015, 1034, 1036, 1037, 1076, 1132, 1135, 1176]}, "(0, 0, ζ)": {"ζ = 0": [-22, -13, 0, 0, 0, 74, 78, 103, 114, 121, 153, 155, 174, 193, 241, 252, 257, 264, 284, 289, 305, 321, 335, 340, 345, 361, 363, 371, 391, 414, 434, 441, 447, 450, 470, 472, 493, 524, 535, 549, 564, 591, 602, 615, 640, 641, 653, 663, 800, 817, 839, 841, 1025, 1027, 1032, 1034, 1087, 1108, 1133, 1199], "ζ = 1/4*": [-16, -9, 47, 71, 81, 86, 93, 115, 119, 137, 142, 159, 171, 202, 219, 236, 252, 262, 268, 287, 311, 325, 326, 336, 348, 358, 366, 380, 387, 417, 428, 438, 444, 463, 467, 470, 485, 524, 539, 542, 577, 582, 597, 611, 614, 643, 670, 672, 808, 826, 835, 844, 1024, 1026, 1034, 1034, 1091, 1103, 1143, 1190], "ζ = 1/2": [-1, -1, 69, 69, 112, 112, 130, 130, 138, 138, 161, 161, 180, 180, 212, 212, 238, 238, 273, 273, 319, 319, 328, 328, 363, 363, 380, 380, 399, 399, 427, 427, 437, 437, 479, 479, 510, 510, 530, 530, 582, 582, 597, 597, 633, 633, 674, 674, 825, 825, 840, 840, 1025, 1025, 1034, 1034, 1097, 1097, 1167, 1167]}}, "density_of_states": {"bin_width_cm-1": 100, "percent_of_modes": [8, 13, 11, 13, 14, 11, 9, 1, 6, 0, 8, 5], "percent_imaginary": 2.1}, "mean_frequency_cm-1": null, "zero_point_energy_meV_per_atom": null, "vibrational_entropy_J_per_K_mol_atoms": null, "isochoric_heat_capacity_J_per_K_mol_atoms": null}, "structure": {"cell": {"a": 8.446, "b": 10.859, "c": 5.694, "beta": 113.92}, "sites": [["Ag", "4e", 0, 0.1016, 0.25], ["Al", "8f", 0.1278, 0.4224, 0.1531], ["P", "4e", 0, 0.8032, 0.25], ["O", "8f", 0.0831, 0.2733, 0.9942], ["O", "8f", 0.1242, 0.4486, 0.4607], ["O", "8f", 0.1344, 0.1106, 0.7147]], "relaxed_in": "r²SCAN", "starting_structure": "a calculated one from the Alexandria database"}, "ground_state": {"method": "r²SCAN", "program": "our DFT code", "energy_above_hull_meV_per_atom": 78, "magnetic_order": "none"}, "notes_on_the_results": {"notes": ["There are imaginary modes at 5 of the 6 wavevectors that were calculated. The lowest calculated mode is 22i cm⁻¹ at Γ. It has 97% of its kinetic energy on Ag, and moves the atoms mostly along a. Ag moves furthest. So the crystal would probably distort at 0 K, unless zero-point motion prevents it. Heat can make such a structure stable, which harmonic phonons can't show.", "The sums over the modes don't count as values, since they need every mode to be real. With every imaginary mode, which is 2.1% of all, taken as a real one of the same size, the sums over the zone give a mean frequency of 471 cm⁻¹, a zero-point energy of 87.7 meV per atom, and at 298 K an entropy of 18.1 and a heat capacity of 16.5 J/(K·mol of atoms). The lowest gap in the spectrum runs from 700 to 781 cm⁻¹."]}, "run_times": {"this_property": ["Our DFT code, r²SCAN single point (20 atoms, 96 k-points): 29 s on 4 vCPUs (Intel Xeon).", "Our DFT code, r²SCAN single point, 141 runs: from 7 s (20 atoms, 96 k-points) to 43 s (40 atoms, 48 k-points) on 16 vCPUs, summing to 55 min.", "Our DFT code, r²SCAN DFPT permittivity and Born charges with their ground state (20 atoms, 36 k-points, further k-points of its own for the field's response): 20 s on 16 vCPUs (Intel Xeon).", "phonopy, phonon spectrum and thermal properties from given force constants (20 atoms): 6 s on 4 vCPUs (AMD EPYC).", "phonopy, phonon density of states from given force constants (20 atoms): 3 s on 4 vCPUs (AMD EPYC).", "phonopy, phonon dispersion from given force constants (20 atoms): 1 s on 4 vCPUs (AMD EPYC).", "Together these used 15 vCPU-hours."]}}